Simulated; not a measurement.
{"formula": "Nb4RhPt3", "space_group": "C2/m", "property": "surface energy and work function", "of": {"face": "(2 0 -1)", "terminations": ["Pt, with Nb at 0.57 Å, Pt at 1.12 Å, Nb at 1.68 Å and Rh at 2.24 Å beneath it as cut", "Nb, with Pt at 0.55 Å, Nb at 1.12 Å and Rh at 1.67 Å beneath it as cut"]}, "method": {"name": "r²SCAN on a slab", "program": "dft", "known_error": "In our r²SCAN tests, work functions were 0.2 eV too low on average and up to 0.7 (37 faces of 16 crystals), and five elements' mean surface energies within 21% of measurement; compounds' are untested."}, "notes": ["The surface stress is rough: in our test on one face of a metal, it went from 0.8 to 1.9 N/m with the mesh and the thickness.", "The cut breaks 34.9 Nb–Pt (2.84 to 2.86 Å), 7.0 Nb–Nb (2.79 Å), 7.0 Nb–Rh (2.84 Å) and 7.0 Pt–Pt (2.81 Å) bonds per nm², for the two new faces together.", "The slab's two sides differ, so its energy and stress are their means, and any pair of numbers is in the order of the terminations.", "The slab is bare and stoichiometric. A learned potential (PET-OMat) chose its cut and starting positions, from which r²SCAN relaxed it, with its middle held. A reconstruction may have been missed, and no other thickness was tried.", "The values leave out spin–orbit coupling."], "values": {"mean_surface_energy_J_per_m2": 2.8, "work_function_eV": [4.14, 3.86], "mean_tensile_surface_stress_averaged_over_directions_N_per_m": 0.9, "outer_atoms_move_out_from_slab_middle_A": [{"Pt": -0.16}, {"Nb": -0.26}]}, "structure": {"cell": {"a": 9.036, "b": 3.971, "c": 7.946, "beta": 116.09}, "sites": [["Nb", "4i", 0.2481, 0, 0.3725], ["Nb", "4i", 0.252, 0, 0.8774], ["Rh", "2a", 0, 0, 0], ["Pt", "2c", 0, 0, 0.5], ["Pt", "4i", 0.4997, 0, 0.7499]], "relaxed_in": "r²SCAN", "starting_structure": "a calculated one from the Open Quantum Materials Database", "slab": {"atoms": 24, "thickness_A": 13.4, "surface_cell": {"a": 3.97, "b": 7.48, "gamma": 74.6}}}, "ground_state": {"method": "r²SCAN", "program": "dft", "energy_above_hull_meV_per_atom": 0, "magnetic_order": "none"}, "notes_on_the_results": {"notes": ["Another cut of this face gives 2.77 J/m²."]}, "run_times": {"this_property": ["The learned potential PET-OMat, first guess at the structure, which DFT may not use (8 atoms): 9 s on 4 vCPUs (AMD EPYC).", "The learned potential PET-OMat, screening and relaxations of candidate slabs, 3 runs (at most 112 atoms): from 33 s (1 face) to 2.9 min (16 faces) on 16 vCPUs (AMD EPYC), summing to 4.0 min.", "r²SCAN relaxation in a fixed cell, 5 runs (cell with vacuum): from 37 s (16 atoms, 100 k-points, 5 steps) to 4.7 min (48 atoms, 25 k-points, 5 steps) on 16 vCPUs, summing to 7.7 min.", "r²SCAN single point, 10 runs: from 19 s (16 atoms, 196 k-points, cell with vacuum) to 3.0 min (48 atoms, 56 k-points, cell with vacuum) on 16 vCPUs, summing to 9.5 min.", "Together these used 5.7 vCPU-hours.", "These runs were for 5 cuts of its faces together."]}}